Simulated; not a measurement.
{"formula": "CrMoS4", "space_group": "P-6m2", "property": "magnetic ground state among collinear orders", "method": {"name": "r²SCAN+rVV10", "program": "dft", "known_error": "On metals of V to Ni other than oxides and halides in our tests, it told rightly whether a magnet has a net moment or is an antiferromagnet in 82 of 96, made strong magnets' net moments 14% too large on average, and gave moments to 13 of 22 that have no magnetic order. Its competing phases and elements may have used one too. Put on one zero, their energies agreed within 0.13 meV per atom in nine of ten, but about one magnetic run in fifty ended in another state."}, "notes": ["The moments are spins alone, and a site's is that within a sphere whose radius is about 0.4 of its atom's shortest bond.", "A label such as S1 counts that element's sites, in the structure's order.", "r²SCAN+rVV10 can give a metal moments that are too large, or that the real one lacks, and can choose the wrong order."], "caution": "Some of these results are doubtful; see the notes after them.", "values": {"magnetic_order": "antiferromagnetic", "kind_of_order_is_decided_in_this_method": true, "net_moment_μB_per_formula_unit": 0.0, "site_moments_μB": {"Cr": [1.65, -1.65], "S1": [0.05, -0.05]}, "list_of_orders": [{"order": "spins opposed in 2/3 of the Cr–Cr pairs at 3.11 Å, 1/3 at 5.39 Å and all at 12.40 Å", "energy_meV_per_magnetic_atom": -148}, {"order": "spins opposed in 2/3 of the Cr–Cr pairs at 3.11 Å, 1/3 at 5.39 Å and half at 12.40 Å", "energy_meV_per_magnetic_atom": -148}, {"order": "the ground state's order (spins opposed in 2/3 of the Cr–Cr pairs at 3.11 Å, 1/3 at 5.39 Å and none at 12.40 Å)", "energy_meV_per_magnetic_atom": -148}, {"order": "spins opposed in 2/3 of the Cr–Cr pairs at 3.11 Å, 2/3 at 5.39 Å and all at 12.40 Å (1.3 μB on Cr)", "energy_meV_per_magnetic_atom": -112}, {"order": "no moments", "energy_meV_per_magnetic_atom": 0}]}, "structure": {"cell": {"a": 3.154, "c": 12.312}, "sites": [["Cr", "1a", 0, 0, 0], ["Mo", "1b", 0, 0, 0.5], ["S", "2h", "1/3", "2/3", 0.1173], ["S", "2i", "2/3", "1/3", 0.3732]], "relaxed_in": "r²SCAN+rVV10", "starting_structure": "a calculated one from the Open Quantum Materials Database"}, "ground_state": {"method": "r²SCAN+rVV10", "program": "dft", "energy_above_hull_meV_per_atom": 95}, "notes_on_the_results": {"notes": ["By their coarse meshes of k-points, the list's energies can be several meV off.", "Spins are opposed in 2/3 of the Cr–Cr pairs at 3.15 Å. The spins form (110) layers 1.6 Å apart, two up and two down.", "This is the lowest state found from 17 collinear starts. The list's distances and energies, per Cr, are from rougher runs with fewer k-points, on the structure relaxed from parallel spins. With the two compared states relaxed and with the full k-points, this state lies 177 meV per Cr below the state without moments. The list leaves out further states, from −112 up.", "By our own fit to the orders' energies, the Cr–Cr pairs at 3.11 Å favour opposed spins, yet this order has 1/3 of them parallel. So a non-collinear order, which this search leaves out, is likely to be lower.", "The ground state's bands, in r²SCAN+rVV10, touch or overlap only slightly, and that functional can close a real gap."]}}